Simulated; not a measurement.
{"film": "amorphous In–Ga oxide (In:Ga = 3:1)", "defect": "none", "method": "Plane-wave PAW DFT in VASP 6.6.1, with the potentials In_d, Ga_d_GW, Zn, O and H, at 450 eV, in a periodic amorphous cell of about 72 metal atoms, made self-consistent at the one k-point (¼, ¼, ¼). Each run begins with a rough one in PBEsol, which in a charged cell gives a BRMIX warning, as it starts from neutral atoms. Every run is a single point at a structure that r²SCAN relaxed in our DFT code, in a cell that a learned potential had quenched. r²SCAN and LAK are meta-GGAs, and HSE06 is a screened hybrid. A shift is a core electron's binding energy, as XPS sees it, less its element's mean in the perfect cell. An initial-state shift has no hole, and is that of the depth of r²SCAN's 1s level, for the metals too. A shift with the hole comes from the cost in total energy of taking an electron from one atom's O 1s, In 3d, Ga 2p or Zn 2p shell and out of the cell, while the valence electrons relax, without spin, and the atoms and the other core electrons are held. That cost less the 1s level's depth is set against its mean over eight O, or two atoms of that metal, drawn at random from the perfect cell, and the difference is added to the initial-state shift. So a cell's drawn atoms of one element have the same mean shift in every method, and the methods' agreement on the metals is partly by construction. The crystals were relaxed in r²SCAN in VASP, and then run likewise. In, Ga and Zn count as bonded to O within 2.65, 2.35 and 2.5 Å, and to H within 2.45, 2.2 and 2.25, and H to O within 1.3.", "film's_making": "The film is modelled by 8 cubic, periodic and stoichiometric cells of 180 atoms, with no surface and no hydrogen of their own. A learned potential cooled each from a melt, at 10 K/ps from 1,900 to 700 K, at no pressure. r²SCAN relaxed the cells to zero pressure, though a cube keeps a shear stress of about 1 GPa, and aged them: it put a vacancy (neutral, and +2) or a proton at each O, or a hydride beside each metal atom, relaxed, undid that and relaxed again, and kept any form that was over 0.04 eV lower with no O–O or metal–metal bond. A wider search can still find lower ones. A sputtered or ALD film isn't made so, and its structure may differ.", "known_errors": "An initial-state shift can have the wrong sign beside a defect: in our first 450 or so defects, r²SCAN's hole added 0.4 to 1.0 eV at a hydroxyl, and took 0.3 to 1.0 eV from a metal with trapped electrons, 0.2 ± 0.1 from a hydride's metal and 0.1 ± 0.2 from an O beside a vacancy. Beside a charged defect that was alone, with no free carriers, the shifts would be roughly 0.2 eV higher for each positive charge and lower for each negative one, which can be 100% of them, and that isn't added. The few drawn atoms leave the zero of the shifts with a hole unsure by about 0.04 eV, or 8% of a shift of 0.5 eV. In five defects' cells, a cutoff of 600 eV or four k-points moved r²SCAN's shifts by at most 0.01 eV, or 2% of their mean size. Between gases, such shifts were within about 5% of those of PySCF with all electrons, though each metal had only two or three gases. No larger cell was tried, and no second code has repeated a film.", "lab_check": "Against hydroxyls' measured O 1s shifts in eight crystalline hydroxides and oxyhydroxides, r²SCAN's were 14% (0.16 eV) off on average, mostly too small, which passes our bar of 25%. LAK's and HSE06's were 12% off. In amorphous InGaZnO₄, ZnGa₂O₄ and ZnAl₂O₄, seven separations of O 1s from a metal's line, less the same in that metal's own oxide, were 92% (0.23 eV) off in r²SCAN, which misses that bar, though the sources themselves scatter by 0.1 to 0.3 eV. The shifts of metal–metal bonds in GaSe and InSe had the right sign and were 33% too small, but are too few for a test. No shift at a vacancy or a hydride was checked.", "series": "XPS shifts: perfect cells of amorphous In–Ga oxide (In:Ga = 3:1)", "cell": {"name": "cell 6", "atoms": "In54 Ga18 O108", "side_Å": 13.28, "film's_density_g/cm³": 6.51}, "atoms": [{"line": "In 3d of atom 5", "neighbours": "O at 2.02, 2.14, 2.19, 2.22 and 2.26 Å; nearest metal In at 3.18 Å", "initial-state_shift_in_r²SCAN_eV": 0.38, "shift_with_the_hole_eV": {"r²SCAN": 0.33, "LAK": 0.35, "HSE06": 0.34}}, {"line": "In 3d of atom 49", "neighbours": "O at 2.06, 2.08, 2.10, 2.16 and 2.32 Å; nearest metal In at 3.22 Å", "initial-state_shift_in_r²SCAN_eV": -0.26, "shift_with_the_hole_eV": {"r²SCAN": -0.21, "LAK": -0.22, "HSE06": -0.22}}, {"line": "Ga 2p of atom 55", "neighbours": "O at 1.78, 1.83, 1.84 and 1.93 Å; nearest metal In at 3.02 Å", "initial-state_shift_in_r²SCAN_eV": -0.04, "shift_with_the_hole_eV": {"r²SCAN": 0.0, "LAK": -0.01, "HSE06": 0.01}}, {"line": "Ga 2p of atom 69", "neighbours": "O at 1.83, 1.83, 1.84 and 1.87 Å; nearest metal Ga at 3.14 Å", "initial-state_shift_in_r²SCAN_eV": -0.06, "shift_with_the_hole_eV": {"r²SCAN": -0.1, "LAK": -0.09, "HSE06": -0.11}}, {"line": "O 1s of atom 83", "neighbours_(and_how_many_O_each_metal_has)": "In at 2.14 Å (5 O), In at 2.21 Å (5 O), In at 2.27 Å (5 O), In at 2.31 Å (6 O)", "initial-state_shift_in_r²SCAN_eV": 0.07, "shift_with_the_hole_eV": {"r²SCAN": -0.12, "LAK": -0.12, "HSE06": -0.12}}, {"line": "O 1s of atom 109", "neighbours_(and_how_many_O_each_metal_has)": "Ga at 2.02 Å (5 O), In at 2.19 Å (5 O), In at 2.30 Å (6 O), In at 2.37 Å (6 O)", "initial-state_shift_in_r²SCAN_eV": 0.39, "shift_with_the_hole_eV": {"r²SCAN": 0.19, "LAK": 0.19, "HSE06": 0.2}}, {"line": "O 1s of atom 116", "neighbours_(and_how_many_O_each_metal_has)": "Ga at 1.89 Å (4 O), Ga at 1.93 Å (4 O), In at 2.30 Å (6 O), In at 2.32 Å (5 O)", "initial-state_shift_in_r²SCAN_eV": 0.8, "shift_with_the_hole_eV": {"r²SCAN": 1.0, "LAK": 1.02, "HSE06": 1.01}}, {"line": "O 1s of atom 159", "neighbours_(and_how_many_O_each_metal_has)": "Ga at 1.85 Å (4 O), In at 2.08 Å (6 O), In at 2.16 Å (6 O)", "initial-state_shift_in_r²SCAN_eV": 0.0, "shift_with_the_hole_eV": {"r²SCAN": 0.17, "LAK": 0.18, "HSE06": 0.15}}, {"line": "O 1s of atom 164", "neighbours_(and_how_many_O_each_metal_has)": "Ga at 1.97 Å (5 O), Ga at 2.05 Å (6 O), In at 2.33 Å (6 O), In at 2.33 Å (6 O)", "initial-state_shift_in_r²SCAN_eV": -0.39, "shift_with_the_hole_eV": {"r²SCAN": -0.43, "LAK": -0.44, "HSE06": -0.47}}, {"line": "O 1s of atom 168", "neighbours_(and_how_many_O_each_metal_has)": "In at 2.14 Å (4 O), In at 2.15 Å (5 O), In at 2.29 Å (5 O), In at 2.37 Å (6 O)", "initial-state_shift_in_r²SCAN_eV": 0.83, "shift_with_the_hole_eV": {"r²SCAN": 0.54, "LAK": 0.56, "HSE06": 0.59}}, {"line": "O 1s of atom 175", "neighbours_(and_how_many_O_each_metal_has)": "Ga at 1.86 Å (5 O), Ga at 1.92 Å (5 O), In at 2.24 Å (5 O)", "initial-state_shift_in_r²SCAN_eV": -0.15, "shift_with_the_hole_eV": {"r²SCAN": 0.05, "LAK": 0.04, "HSE06": 0.03}}, {"line": "O 1s of atom 176", "neighbours_(and_how_many_O_each_metal_has)": "Ga at 1.86 Å (5 O), In at 2.15 Å (6 O), In at 2.15 Å (6 O), In at 2.27 Å (6 O)", "initial-state_shift_in_r²SCAN_eV": 0.02, "shift_with_the_hole_eV": {"r²SCAN": 0.18, "LAK": 0.16, "HSE06": 0.18}}], "initial-state_shifts_of_all_its_atoms_in_r²SCAN_eV": {"In": {"atoms": 54, "standard_deviation": 0.29, "least": -0.79, "most": 0.54, "mean_by_neighbours,_where_three_or_more_have_them": {"the 25 with 5 O": 0.08, "the 27 with 6 O": -0.09}}, "Ga": {"atoms": 18, "standard_deviation": 0.2, "least": -0.52, "most": 0.31, "mean_by_neighbours,_where_three_or_more_have_them": {"the 10 with 4 O": 0.04, "the 6 with 5 O": 0.07}}, "O": {"atoms": 108, "standard_deviation": 0.33, "least": -0.74, "most": 0.85, "mean_by_neighbours,_where_three_or_more_have_them": {"the 23 with In2Ga": -0.04, "the 8 with In2Ga2": 0.19, "the 19 with In3": -0.27, "the 21 with In3Ga": 0.12, "the 27 with In4": 0.02, "the 8 with InGa2": 0.2}}}, "mean_binding_energy_of_O_1s_less_a_metal_line's,_less_the_same_in_its_crystalline_oxide_eV": {"In 3d, against In₂O₃": {"r²SCAN": -0.05, "LAK": -0.03, "HSE06": -0.06}, "Ga 2p, against β-Ga₂O₃": {"r²SCAN": -0.51, "LAK": -0.46, "HSE06": -0.5}}, "mean_seconds_for_one_hole_on_16_vCPUs,_with_the_last_two_starting_from_r²SCAN's_orbitals": {"the start in PBEsol": 272, "r²SCAN": 400, "LAK": 595, "HSE06": 2440}, "run_times": ["r²SCAN ground state, with core levels and field gradients, in VASP (180 atoms): 853 s on 16 vCPUs (AMD EPYC).", "single points with a core hole in r²SCAN, then LAK, then HSE06, in VASP, 12 runs (180 atoms): 2,575 to 5,373 s each on 16 vCPUs (AMD EPYC, Intel Xeon).", "LAK ground state, with core levels and field gradients, in VASP (180 atoms): 806 s on 16 vCPUs (AMD EPYC).", "HSE06 ground state, with core levels and field gradients, in VASP (180 atoms): 2,028 s on 16 vCPUs (Intel Xeon)."]}